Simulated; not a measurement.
{"material": "amorphous Zr₀.₇La₀.₃O₁.₅₉N₀.₁₈ on 4H-SiC", "family": "amorphous insulators on GaN and silicon carbide", "design": {"channel": "4H-SiC", "host": "Zr", "guest": "La", "share": 0.3, "nitrogen": 0.1}, "what": "one periodic stack of amorphous Zr₀.₇La₀.₃O₁.₅₉N₀.₁₈ and 4H-SiC(0001), with two interfaces", "formula": "La10Zr23C120H24N6O64Si120", "method": "Quenched from the melt with the learned potential PET-MAD, and partly relaxed in r²SCAN with the channel's inner planes held. The barriers use this stack's line-up, HSE06 edges for the channel, and dielectric-dependent PBE0 edges for the vibrating glass. The channel is two mirrored halves, whose backs are capped with hydrogen and face each other across a gap.", "check_against_measurements": {"summary": "Barriers for holes were compared with 18 photoemission values from three groups, mostly of simple oxides on GaN. A change of insulator within one group's values was 0.63 eV off, against 1.03 eV for predicting no change, but among the metal oxides alone it was hardly better than predicting no change. Barriers for electrons failed the same check (1.6 eV off, no better than no change), and oxynitrides, the interface's own dipole and the other properties are unchecked.", "properties": {"barrier for holes": {"bar": "missed, with an error in a change of 0.63 eV, where 0.5 was allowed and predicting no change gives 1.03", "least_change_taken_as_resolved": "0.65 eV"}}, "failed": {"barrier for electrons": "an error in a change of 1.63 eV, against a bar of 0.50 and 1.60 for predicting no change"}}, "known_limit": "Against 12 measured cases on GaN and SiC, ten of this method's conduction edges were within about 0.8 eV, as often high as low. MgO's was about 3 eV too low, and that of an oxide of Al and Ti 1.5 eV too high. So a change in the barrier for electrons between insulators was no better than predicting none.", "caveats": ["By our own rule, a cell is partly crystallised if its cations' strongest Bragg peak is over half a perfect crystal's. Glassy ones have 0.15 to 0.4 of it, and some lie between.", "The hybrid's gaps of these glasses can miss those of real films by about 2 eV either way. Silica's is 9.9 eV against a measured 8.9 (Afanas'ev and Stesmans, 2000), and MgO's barriers on GaN are 2.3 eV for holes and 0.1 for electrons, against a measured 1.2 and 2.8 (Supardan and colleagues, 2019)."], "quench_ps": 13.8, "partly_crystallised": false, "strongest_bragg_peak_of_the_cations": 0.253, "barriers_ev": {"electrons": 0.082, "holes": 1.493}, "r2scan_gap_at_one_k_point_ev": 2.668, "largest_force_left_ev_angstrom": 0.058, "structure_from_learned_potential": {"lattice_angstrom": [[9.228, 5.328, 0.0], [-9.228, 5.328, 0.0], [0.0, 0.0, 44.319]], "sites_fractional": [["Si", 0.0058, 0.5036, 0.618], ["Si", 0.1702, 0.8376, 0.6188], ["Si", 0.0036, 0.0043, 0.6182], ["Si", 0.1709, 0.3386, 0.6193], ["Si", 0.3373, 0.6736, 0.6188], ["Si", 0.3346, 0.1693, 0.6182], ["Si", 0.5051, 0.5084, 0.6182], ["Si", 0.6705, 0.8414, 0.6175], ["Si", 0.5027, 0.0068, 0.6192], ["Si", 0.673, 0.3397, 0.619], ["Si", 0.84, 0.6736, 0.6186], ["Si", 0.8372, 0.1723, 0.6191], ["C", 0.1701, 0.6714, 0.6043], ["C", 0.3362, 0.0045, 0.6044], ["C", 0.1704, 0.1718, 0.6044], ["C", 0.3369, 0.5049, 0.6048], ["C", 0.5035, 0.8405, 0.6045], ["C", 0.5032, 0.3378, 0.6055], ["C", 0.6714, 0.6732, 0.6044], ["C", 0.8374, 0.0057, 0.6043], ["C", 0.6697, 0.1719, 0.6049], ["C", 0.8376, 0.5046, 0.6044], ["C", 0.0046, 0.8383, 0.6043], ["C", 0.0043, 0.3365, 0.6046], ["Si", 0.1671, 0.6675, 0.5617], ["Si", 0.3337, 0.0007, 0.5616], ["Si", 0.1673, 0.1676, 0.5616], ["Si", 0.3336, 0.5006, 0.5618], ["Si", 0.5004, 0.8347, 0.5617], ["Si", 0.5004, 0.3339, 0.5619], ["Si", 0.6674, 0.6678, 0.5616], ["Si", 0.834, 0.001, 0.5616], ["Si", 0.6671, 0.1675, 0.5619], ["Si", 0.834, 0.5006, 0.5617], ["Si", 0.0007, 0.834, 0.5616], ["Si", 0.0007, 0.3336, 0.5618], ["C", 0.1667, 0.5, 0.5474], ["C", 0.3333, 0.8333, 0.5474], ["C", 0.1667, 1.0, 0.5474], ["C", 0.3333, 0.3333, 0.5474], ["C", 0.5, 0.6667, 0.5474], ["C", 0.5, 0.1667, 0.5474], ["C", 0.6667, 0.5, 0.5474], ["C", 0.8333, 0.8333, 0.5474], ["C", 0.6667, 1.0, 0.5474], ["C", 0.8333, 0.3333, 0.5474], ["C", 0.0, 0.6667, 0.5474], ["C", 0.0, 0.1667, 0.5474], ["Si", 0.1667, 0.5, 0.5047], ["Si", 0.3333, 0.8333, 0.5047], ["Si", 0.1667, 1.0, 0.5047], ["Si", 0.3333, 0.3333, 0.5047], ["Si", 0.5, 0.6667, 0.5047], ["Si", 0.5, 0.1667, 0.5047], ["Si", 0.6667, 0.5, 0.5047], ["Si", 0.8333, 0.8333, 0.5047], ["Si", 0.6667, 1.0, 0.5047], ["Si", 0.8333, 0.3333, 0.5047], ["Si", 0.0, 0.6667, 0.5047], ["Si", 0.0, 0.1667, 0.5047], ["C", 0.1667, 0.6667, 0.4905], ["C", 0.3333, 0.0, 0.4905], ["C", 0.1667, 0.1667, 0.4905], ["C", 0.3333, 0.5, 0.4905], ["C", 0.5, 0.8333, 0.4905], ["C", 0.5, 0.3333, 0.4905], ["C", 0.6667, 0.6667, 0.4905], ["C", 0.8333, 0.0, 0.4905], ["C", 0.6667, 0.1667, 0.4905], ["C", 0.8333, 0.5, 0.4905], ["C", 0.0, 0.8333, 0.4905], ["C", 0.0, 0.3333, 0.4905], ["Si", 0.1667, 0.6667, 0.4479], ["Si", 0.3333, 0.0, 0.4479], ["Si", 0.1667, 0.1667, 0.4479], ["Si", 0.3333, 0.5, 0.4479], ["Si", 0.5, 0.8333, 0.4479], ["Si", 0.5, 0.3333, 0.4479], ["Si", 0.6667, 0.6667, 0.4479], ["Si", 0.8333, 0.0, 0.4479], ["Si", 0.6667, 0.1667, 0.4479], ["Si", 0.8333, 0.5, 0.4479], ["Si", 0.0, 0.8333, 0.4479], ["Si", 0.0, 0.3333, 0.4479], ["C", 1.0, 0.5, 0.4338], ["C", 0.1667, 0.8333, 0.4338], ["C", 0.0, 0.0, 0.4338], ["C", 0.1667, 0.3333, 0.4338], ["C", 0.3333, 0.6667, 0.4338], ["C", 0.3333, 0.1667, 0.4338], ["C", 0.5, 0.5, 0.4338], ["C", 0.6667, 0.8333, 0.4338], ["C", 0.5, 1.0, 0.4338], ["C", 0.6667, 0.3333, 0.4338], ["C", 0.8333, 0.6667, 0.4338], ["C", 0.8333, 0.1667, 0.4338], ["Si", 1.0, 0.5, 0.3911], ["Si", 0.1667, 0.8333, 0.3911], ["Si", 0.0, 0.0, 0.3911], ["Si", 0.1667, 0.3333, 0.3911], ["Si", 0.3333, 0.6667, 0.3911], ["Si", 0.3333, 0.1667, 0.3911], ["Si", 0.5, 0.5, 0.3911], ["Si", 0.6667, 0.8333, 0.3911], ["Si", 0.5, 1.0, 0.3911], ["Si", 0.6667, 0.3333, 0.3911], ["Si", 0.8333, 0.6667, 0.3911], ["Si", 0.8333, 0.1667, 0.3911], ["C", 0.1667, 0.6667, 0.3769], ["C", 0.3333, 0.0, 0.3769], ["C", 0.1667, 0.1667, 0.3769], ["C", 0.3333, 0.5, 0.3769], ["C", 0.5, 0.8333, 0.3769], ["C", 0.5, 0.3333, 0.3769], ["C", 0.6667, 0.6667, 0.3769], ["C", 0.8333, 0.0, 0.3769], ["C", 0.6667, 0.1667, 0.3769], ["C", 0.8333, 0.5, 0.3769], ["C", 0.0, 0.8333, 0.3769], ["C", 0.0, 0.3333, 0.3769], ["H", 0.1667, 0.6667, 0.3527], ["H", 0.3333, 0.0, 0.3527], ["H", 0.1667, 0.1667, 0.3527], ["H", 0.3333, 0.5, 0.3527], ["H", 0.5, 0.8333, 0.3527], ["H", 0.5, 0.3333, 0.3527], ["H", 0.6667, 0.6667, 0.3527], ["H", 0.8333, 0.0, 0.3527], ["H", 0.6667, 0.1667, 0.3527], ["H", 0.8333, 0.5, 0.3527], ["H", 0.0, 0.8333, 0.3527], ["H", 0.0, 0.3333, 0.3527], ["Si", 0.002, 0.5011, 0.9991], ["Si", 0.1655, 0.8372, 0.9977], ["Si", 0.9967, 0.0013, 0.0031], ["Si", 0.1625, 0.3295, 0.0014], ["Si", 0.3274, 0.6624, 0.9978], ["Si", 0.3336, 0.1711, 0.0024], ["Si", 0.4979, 0.5029, 0.9997], ["Si", 0.665, 0.836, 0.0001], ["Si", 0.4947, 0.9998, 1.0], ["Si", 0.6663, 0.3358, 0.0004], ["Si", 0.8325, 0.6699, 0.9996], ["Si", 0.8286, 0.1688, 0.9993], ["C", 0.1656, 0.6692, 0.0127], ["C", 0.3307, 0.0012, 0.0141], ["C", 0.1645, 0.1663, 0.0159], ["C", 0.3296, 0.4989, 0.0139], ["C", 0.4955, 0.8312, 0.0128], ["C", 0.5016, 0.3379, 0.0146], ["C", 0.6656, 0.6694, 0.0138], ["C", 0.8294, 0.0028, 0.0145], ["C", 0.663, 0.167, 0.0141], ["C", 0.8349, 0.5027, 0.0131], ["C", 0.9991, 0.8342, 0.0142], ["C", 0.9967, 0.333, 0.014], ["Si", 0.1665, 0.6672, 0.056], ["Si", 0.3327, 0.9997, 0.0567], ["Si", 0.1665, 0.1668, 0.0578], ["Si", 0.3328, 0.5002, 0.0566], ["Si", 0.4988, 0.8324, 0.0562], ["Si", 0.5007, 0.3344, 0.057], ["Si", 0.6665, 0.6672, 0.0566], ["Si", 0.8322, 0.0006, 0.0571], ["Si", 0.666, 0.1666, 0.0568], ["Si", 0.834, 0.5008, 0.0564], ["Si", 0.0001, 0.833, 0.0568], ["Si", 0.9992, 0.3334, 0.0568], ["C", 0.1667, 0.5, 0.0709], ["C", 0.3333, 0.8333, 0.0709], ["C", 0.1667, 1.0, 0.0709], ["C", 0.3333, 0.3333, 0.0709], ["C", 0.5, 0.6667, 0.0709], ["C", 0.5, 0.1667, 0.0709], ["C", 0.6667, 0.5, 0.0709], ["C", 0.8333, 0.8333, 0.0709], ["C", 0.6667, 1.0, 0.0709], ["C", 0.8333, 0.3333, 0.0709], ["C", 0.0, 0.6667, 0.0709], ["C", 0.0, 0.1667, 0.0709], ["Si", 0.1667, 0.5, 0.1136], ["Si", 0.3333, 0.8333, 0.1136], ["Si", 0.1667, 1.0, 0.1136], ["Si", 0.3333, 0.3333, 0.1136], ["Si", 0.5, 0.6667, 0.1136], ["Si", 0.5, 0.1667, 0.1136], ["Si", 0.6667, 0.5, 0.1136], ["Si", 0.8333, 0.8333, 0.1136], ["Si", 0.6667, 1.0, 0.1136], ["Si", 0.8333, 0.3333, 0.1136], ["Si", 0.0, 0.6667, 0.1136], ["Si", 0.0, 0.1667, 0.1136], ["C", 0.1667, 0.6667, 0.1279], ["C", 0.3333, 0.0, 0.1279], ["C", 0.1667, 0.1667, 0.1279], ["C", 0.3333, 0.5, 0.1279], ["C", 0.5, 0.8333, 0.1279], ["C", 0.5, 0.3333, 0.1279], ["C", 0.6667, 0.6667, 0.1279], ["C", 0.8333, 0.0, 0.1279], ["C", 0.6667, 0.1667, 0.1279], ["C", 0.8333, 0.5, 0.1279], ["C", 0.0, 0.8333, 0.1279], ["C", 0.0, 0.3333, 0.1279], ["Si", 0.1667, 0.6667, 0.1704], ["Si", 0.3333, 0.0, 0.1704], ["Si", 0.1667, 0.1667, 0.1704], ["Si", 0.3333, 0.5, 0.1704], ["Si", 0.5, 0.8333, 0.1704], ["Si", 0.5, 0.3333, 0.1704], ["Si", 0.6667, 0.6667, 0.1704], ["Si", 0.8333, 0.0, 0.1704], ["Si", 0.6667, 0.1667, 0.1704], ["Si", 0.8333, 0.5, 0.1704], ["Si", 0.0, 0.8333, 0.1704], ["Si", 0.0, 0.3333, 0.1704], ["C", 1.0, 0.5, 0.1845], ["C", 0.1667, 0.8333, 0.1845], ["C", 0.0, 0.0, 0.1845], ["C", 0.1667, 0.3333, 0.1845], ["C", 0.3333, 0.6667, 0.1845], ["C", 0.3333, 0.1667, 0.1845], ["C", 0.5, 0.5, 0.1845], ["C", 0.6667, 0.8333, 0.1845], ["C", 0.5, 1.0, 0.1845], ["C", 0.6667, 0.3333, 0.1845], ["C", 0.8333, 0.6667, 0.1845], ["C", 0.8333, 0.1667, 0.1845], ["Si", 1.0, 0.5, 0.2272], ["Si", 0.1667, 0.8333, 0.2272], ["Si", 0.0, 0.0, 0.2272], ["Si", 0.1667, 0.3333, 0.2272], ["Si", 0.3333, 0.6667, 0.2272], ["Si", 0.3333, 0.1667, 0.2272], ["Si", 0.5, 0.5, 0.2272], ["Si", 0.6667, 0.8333, 0.2272], ["Si", 0.5, 1.0, 0.2272], ["Si", 0.6667, 0.3333, 0.2272], ["Si", 0.8333, 0.6667, 0.2272], ["Si", 0.8333, 0.1667, 0.2272], ["C", 0.1667, 0.6667, 0.2415], ["C", 0.3333, 0.0, 0.2415], ["C", 0.1667, 0.1667, 0.2415], ["C", 0.3333, 0.5, 0.2415], ["C", 0.5, 0.8333, 0.2415], ["C", 0.5, 0.3333, 0.2415], ["C", 0.6667, 0.6667, 0.2415], ["C", 0.8333, 0.0, 0.2415], ["C", 0.6667, 0.1667, 0.2415], ["C", 0.8333, 0.5, 0.2415], ["C", 0.0, 0.8333, 0.2415], ["C", 0.0, 0.3333, 0.2415], ["H", 0.1667, 0.6667, 0.2656], ["H", 0.3333, 0.0, 0.2656], ["H", 0.1667, 0.1667, 0.2656], ["H", 0.3333, 0.5, 0.2656], ["H", 0.5, 0.8333, 0.2656], ["H", 0.5, 0.3333, 0.2656], ["H", 0.6667, 0.6667, 0.2656], ["H", 0.8333, 0.0, 0.2656], ["H", 0.6667, 0.1667, 0.2656], ["H", 0.8333, 0.5, 0.2656], ["H", 0.0, 0.8333, 0.2656], ["H", 0.0, 0.3333, 0.2656], ["O", 0.5105, 0.7746, 0.7733], ["O", 0.4758, 0.3995, 0.8685], ["Zr", 0.8354, 0.3519, 0.9322], ["O", 0.0687, 0.9579, 0.8], ["La", 0.4848, 0.6812, 0.8687], ["O", 0.3322, 0.1865, 0.9659], ["O", 0.9733, 0.127, 0.7135], ["O", 0.9112, 0.0541, 0.776], ["O", 0.5171, 0.5184, 0.6559], ["O", 0.675, 0.343, 0.9632], ["O", 0.3558, 0.0291, 0.8625], ["O", 0.9305, 0.7433, 0.7612], ["O", 0.4134, 0.0799, 0.769], ["O", 0.5234, 0.6671, 0.7111], ["O", 0.68, 0.3524, 0.6569], ["Zr", 0.3214, 0.9805, 0.6865], ["Zr", 0.4598, 0.9197, 0.7547], ["O", 0.1523, 0.3104, 0.9643], ["O", 0.1683, 0.8471, 0.961], ["Zr", 0.6963, 0.7076, 0.6828], ["O", 0.5531, 0.0126, 0.8084], ["Zr", 0.8403, 0.8413, 0.9357], ["Zr", 0.0408, 0.6137, 0.7607], ["O", 0.8775, 0.1112, 0.8298], ["N", 0.3357, 0.3364, 0.7097], ["O", 0.0035, 0.6023, 0.7158], ["O", 0.3221, 0.1228, 0.9121], ["O", 0.3407, 0.6786, 0.655], ["O", 0.4011, 0.8762, 0.7115], ["Zr", 0.5156, 0.3947, 0.8209], ["Zr", 0.3073, 0.5966, 0.7911], ["O", 0.4813, 0.1783, 0.7092], ["Zr", 0.503, 0.3487, 0.6841], ["La", 0.526, 0.3794, 0.9278], ["La", 0.2745, 0.9434, 0.8139], ["O", 0.173, 0.2017, 0.7651], ["O", 0.8542, 0.4049, 0.7693], ["O", 0.0931, 0.1526, 0.8604], ["O", 0.8323, 0.6862, 0.9627], ["O", 0.0021, 0.3815, 0.9057], ["O", 0.8074, 0.8359, 0.7192], ["O", 0.8304, 0.1699, 0.6559], ["Zr", 0.8334, 0.6326, 0.8767], ["O", 0.7649, 0.4605, 0.9049], ["O", 0.2695, 0.5991, 0.8948], ["Zr", 0.871, 0.5323, 0.6807], ["O", 0.0128, 0.0149, 0.6549], ["N", 0.3144, 0.2118, 0.8228], ["O", 0.3083, 0.6763, 0.834], ["Zr", 0.1669, 0.1397, 0.9374], ["O", 0.0274, 0.9526, 0.911], ["La", 0.6181, 0.6197, 0.7539], ["Zr", 0.9036, 0.7493, 0.8088], ["O", 0.3331, 0.1676, 0.6569], ["O", 0.0072, 0.4855, 0.9615], ["O", 0.8133, 0.1726, 0.9619], ["Zr", 0.1043, 0.1775, 0.8109], ["N", 0.1764, 0.0208, 0.7175], ["O", 0.1835, 0.85, 0.6558], ["O", 0.14, 0.3867, 0.8114], ["O", 0.5002, 0.0153, 0.6567], ["O", 0.5452, 0.3649, 0.7713], ["Zr", 0.6435, 0.2364, 0.7797], ["O", 0.6747, 0.8489, 0.6553], ["N", 0.6812, 0.0838, 0.7554], ["O", 0.3091, 0.6399, 0.9609], ["O", 0.4974, 0.5065, 0.9632], ["O", 0.9228, 0.8369, 0.8525], ["O", 0.6796, 0.8548, 0.9622], ["Zr", 0.1884, 0.471, 0.9313], ["O", 0.741, 0.5702, 0.836], ["O", 0.4576, 0.5341, 0.8031], ["N", 0.1714, 0.519, 0.7539], ["La", 0.2849, 0.5539, 0.6965], ["O", 0.7399, 0.78, 0.7945], ["Zr", 0.7117, 0.9545, 0.7981], ["La", 0.602, 0.092, 0.8591], ["O", 0.7177, 0.7015, 0.9009], ["O", 0.8005, 0.9908, 0.9084], ["La", 0.0858, 0.5127, 0.8549], ["Zr", 0.6334, 0.9953, 0.933], ["Zr", 0.8825, 0.9894, 0.867], ["O", 0.0063, 0.5007, 0.655], ["O", 0.492, 0.9943, 0.9629], ["La", 0.2488, 0.8616, 0.9126], ["O", 0.26, 0.7791, 0.776], ["O", 0.6809, 0.516, 0.7059], ["O", 0.2509, 0.3245, 0.9116], ["O", 0.4917, 0.8876, 0.8995], ["La", 0.9752, 0.2753, 0.7526], ["Zr", 0.1347, 0.1631, 0.6854], ["Zr", 0.34, 0.2044, 0.7441], ["O", 0.6783, 0.1763, 0.9098], ["La", 0.6893, 0.0291, 0.6909], ["O", 0.9916, 0.0055, 0.9659], ["Zr", 0.2966, 0.1969, 0.8699], ["Zr", 0.9885, 0.9544, 0.7453], ["N", 0.8466, 0.6799, 0.6575], ["O", 0.6668, 0.8906, 0.8484], ["O", 0.0266, 0.6535, 0.8107], ["O", 0.1755, 0.337, 0.6569], ["O", 0.6325, 0.2818, 0.8236], ["O", 0.0404, 0.6796, 0.8815]]}, "structure_after_r2scan": {"lattice_angstrom": [[9.228, 5.328, 0.0], [-9.228, 5.328, 0.0], [0.0, 0.0, 44.319]], "sites_fractional": [["Si", 0.0053, 0.501, 0.6178], ["Si", 0.1691, 0.8341, 0.6181], ["Si", 0.0024, 0.0012, 0.6178], ["Si", 0.1699, 0.3351, 0.6193], ["Si", 0.3362, 0.67, 0.6187], ["Si", 0.3335, 0.1656, 0.6178], ["Si", 0.5033, 0.5041, 0.618], ["Si", 0.6696, 0.8383, 0.6174], ["Si", 0.5022, 0.0032, 0.6186], ["Si", 0.6729, 0.3365, 0.6185], ["Si", 0.8395, 0.6707, 0.6184], ["Si", 0.8363, 0.1692, 0.6191], ["C", 0.1694, 0.6684, 0.604], ["C", 0.3356, 0.0015, 0.604], ["C", 0.1696, 0.169, 0.6042], ["C", 0.3357, 0.5017, 0.6047], ["C", 0.5026, 0.837, 0.6043], ["C", 0.5026, 0.3347, 0.6053], ["C", 0.6701, 0.67, 0.6044], ["C", 0.8363, 0.0029, 0.6041], ["C", 0.6693, 0.169, 0.6046], ["C", 0.8373, 0.5021, 0.6041], ["C", 0.0037, 0.8358, 0.6039], ["C", 0.0035, 0.3339, 0.6046], ["Si", 0.167, 0.6669, 0.5616], ["Si", 0.3336, 0.0001, 0.5615], ["Si", 0.1671, 0.1672, 0.5616], ["Si", 0.3334, 0.5, 0.5619], ["Si", 0.5003, 0.834, 0.5617], ["Si", 0.5003, 0.3333, 0.5618], ["Si", 0.6672, 0.6673, 0.5616], ["Si", 0.8337, 0.0006, 0.5616], ["Si", 0.6671, 0.167, 0.5618], ["Si", 0.834, 0.5003, 0.5616], ["Si", 0.0005, 0.8335, 0.5615], ["Si", 0.0006, 0.3331, 0.5618], ["C", 0.1667, 0.5, 0.5474], ["C", 0.3333, 0.8333, 0.5474], ["C", 0.1667, 1.0, 0.5474], ["C", 0.3333, 0.3333, 0.5474], ["C", 0.5, 0.6667, 0.5474], ["C", 0.5, 0.1667, 0.5474], ["C", 0.6667, 0.5, 0.5474], ["C", 0.8333, 0.8333, 0.5474], ["C", 0.6667, 1.0, 0.5474], ["C", 0.8333, 0.3333, 0.5474], ["C", 0.0, 0.6667, 0.5474], ["C", 0.0, 0.1667, 0.5474], ["Si", 0.1667, 0.5, 0.5047], ["Si", 0.3333, 0.8333, 0.5047], ["Si", 0.1667, 1.0, 0.5047], ["Si", 0.3333, 0.3333, 0.5047], ["Si", 0.5, 0.6667, 0.5047], ["Si", 0.5, 0.1667, 0.5047], ["Si", 0.6667, 0.5, 0.5047], ["Si", 0.8333, 0.8333, 0.5047], ["Si", 0.6667, 1.0, 0.5047], ["Si", 0.8333, 0.3333, 0.5047], ["Si", 0.0, 0.6667, 0.5047], ["Si", 0.0, 0.1667, 0.5047], ["C", 0.1667, 0.6667, 0.4905], ["C", 0.3333, 0.0, 0.4905], ["C", 0.1667, 0.1667, 0.4905], ["C", 0.3333, 0.5, 0.4905], ["C", 0.5, 0.8333, 0.4905], ["C", 0.5, 0.3333, 0.4905], ["C", 0.6667, 0.6667, 0.4905], ["C", 0.8333, 0.0, 0.4905], ["C", 0.6667, 0.1667, 0.4905], ["C", 0.8333, 0.5, 0.4905], ["C", 0.0, 0.8333, 0.4905], ["C", 0.0, 0.3333, 0.4905], ["Si", 0.1667, 0.6667, 0.4479], ["Si", 0.3333, 0.0, 0.4479], ["Si", 0.1667, 0.1667, 0.4479], ["Si", 0.3333, 0.5, 0.4479], ["Si", 0.5, 0.8333, 0.4479], ["Si", 0.5, 0.3333, 0.4479], ["Si", 0.6667, 0.6667, 0.4479], ["Si", 0.8333, 0.0, 0.4479], ["Si", 0.6667, 0.1667, 0.4479], ["Si", 0.8333, 0.5, 0.4479], ["Si", 0.0, 0.8333, 0.4479], ["Si", 0.0, 0.3333, 0.4479], ["C", 1.0, 0.5, 0.4338], ["C", 0.1667, 0.8333, 0.4338], ["C", 0.0, 0.0, 0.4338], ["C", 0.1667, 0.3333, 0.4338], ["C", 0.3333, 0.6667, 0.4338], ["C", 0.3333, 0.1667, 0.4338], ["C", 0.5, 0.5, 0.4338], ["C", 0.6667, 0.8333, 0.4338], ["C", 0.5, 1.0, 0.4338], ["C", 0.6667, 0.3333, 0.4338], ["C", 0.8333, 0.6667, 0.4338], ["C", 0.8333, 0.1667, 0.4338], ["Si", 1.0, 0.5, 0.3911], ["Si", 0.1667, 0.8333, 0.3911], ["Si", 0.0, 0.0, 0.3911], ["Si", 0.1667, 0.3333, 0.3911], ["Si", 0.3333, 0.6667, 0.3911], ["Si", 0.3333, 0.1667, 0.3911], ["Si", 0.5, 0.5, 0.3911], ["Si", 0.6667, 0.8333, 0.3911], ["Si", 0.5, 1.0, 0.3911], ["Si", 0.6667, 0.3333, 0.3911], ["Si", 0.8333, 0.6667, 0.3911], ["Si", 0.8333, 0.1667, 0.3911], ["C", 0.1667, 0.6667, 0.3769], ["C", 0.3333, 0.0, 0.3769], ["C", 0.1667, 0.1667, 0.3769], ["C", 0.3333, 0.5, 0.3769], ["C", 0.5, 0.8333, 0.3769], ["C", 0.5, 0.3333, 0.3769], ["C", 0.6667, 0.6667, 0.3769], ["C", 0.8333, 0.0, 0.3769], ["C", 0.6667, 0.1667, 0.3769], ["C", 0.8333, 0.5, 0.3769], ["C", 0.0, 0.8333, 0.3769], ["C", 0.0, 0.3333, 0.3769], ["H", 0.1667, 0.6667, 0.3527], ["H", 0.3333, 0.0, 0.3527], ["H", 0.1667, 0.1667, 0.3527], ["H", 0.3333, 0.5, 0.3527], ["H", 0.5, 0.8333, 0.3527], ["H", 0.5, 0.3333, 0.3527], ["H", 0.6667, 0.6667, 0.3527], ["H", 0.8333, 0.0, 0.3527], ["H", 0.6667, 0.1667, 0.3527], ["H", 0.8333, 0.5, 0.3527], ["H", 0.0, 0.8333, 0.3527], ["H", 0.0, 0.3333, 0.3527], ["Si", 0.0001, 0.4967, 0.999], ["Si", 0.1634, 0.8334, 0.9978], ["Si", 0.9952, 0.9966, 0.0025], ["Si", 0.1604, 0.3246, 0.0015], ["Si", 0.3258, 0.6591, 0.9978], ["Si", 0.332, 0.1672, 0.0019], ["Si", 0.4963, 0.4998, 0.9997], ["Si", 0.6638, 0.8311, 0.0005], ["Si", 0.4928, 0.9957, 0.9998], ["Si", 0.6647, 0.3314, 0.0003], ["Si", 0.8313, 0.6648, 0.0001], ["Si", 0.8267, 0.1635, 0.9997], ["C", 0.1638, 0.6658, 0.0127], ["C", 0.3296, 0.9981, 0.0139], ["C", 0.1631, 0.1621, 0.0157], ["C", 0.3277, 0.4955, 0.0138], ["C", 0.4945, 0.8279, 0.0128], ["C", 0.4999, 0.3343, 0.0143], ["C", 0.6644, 0.6655, 0.0141], ["C", 0.8289, 0.9989, 0.0145], ["C", 0.6613, 0.163, 0.014], ["C", 0.8334, 0.4983, 0.0133], ["C", 0.9976, 0.8307, 0.0143], ["C", 0.9952, 0.3291, 0.014], ["Si", 0.1661, 0.6666, 0.0559], ["Si", 0.3325, 0.9993, 0.0566], ["Si", 0.1661, 0.1658, 0.0576], ["Si", 0.3323, 0.4995, 0.0565], ["Si", 0.4985, 0.8317, 0.0562], ["Si", 0.5003, 0.3337, 0.0568], ["Si", 0.6662, 0.6665, 0.0567], ["Si", 0.8323, 0.0, 0.057], ["Si", 0.6655, 0.1659, 0.0567], ["Si", 0.8338, 0.4999, 0.0564], ["Si", 1.0, 0.8326, 0.0568], ["Si", 0.9988, 0.3326, 0.0567], ["C", 0.1667, 0.5, 0.0709], ["C", 0.3333, 0.8333, 0.0709], ["C", 0.1667, 1.0, 0.0709], ["C", 0.3333, 0.3333, 0.0709], ["C", 0.5, 0.6667, 0.0709], ["C", 0.5, 0.1667, 0.0709], ["C", 0.6667, 0.5, 0.0709], ["C", 0.8333, 0.8333, 0.0709], ["C", 0.6667, 1.0, 0.0709], ["C", 0.8333, 0.3333, 0.0709], ["C", 0.0, 0.6667, 0.0709], ["C", 0.0, 0.1667, 0.0709], ["Si", 0.1667, 0.5, 0.1136], ["Si", 0.3333, 0.8333, 0.1136], ["Si", 0.1667, 1.0, 0.1136], ["Si", 0.3333, 0.3333, 0.1136], ["Si", 0.5, 0.6667, 0.1136], ["Si", 0.5, 0.1667, 0.1136], ["Si", 0.6667, 0.5, 0.1136], ["Si", 0.8333, 0.8333, 0.1136], ["Si", 0.6667, 1.0, 0.1136], ["Si", 0.8333, 0.3333, 0.1136], ["Si", 0.0, 0.6667, 0.1136], ["Si", 0.0, 0.1667, 0.1136], ["C", 0.1667, 0.6667, 0.1279], ["C", 0.3333, 0.0, 0.1279], ["C", 0.1667, 0.1667, 0.1279], ["C", 0.3333, 0.5, 0.1279], ["C", 0.5, 0.8333, 0.1279], ["C", 0.5, 0.3333, 0.1279], ["C", 0.6667, 0.6667, 0.1279], ["C", 0.8333, 0.0, 0.1279], ["C", 0.6667, 0.1667, 0.1279], ["C", 0.8333, 0.5, 0.1279], ["C", 0.0, 0.8333, 0.1279], ["C", 0.0, 0.3333, 0.1279], ["Si", 0.1667, 0.6667, 0.1704], ["Si", 0.3333, 0.0, 0.1704], ["Si", 0.1667, 0.1667, 0.1704], ["Si", 0.3333, 0.5, 0.1704], ["Si", 0.5, 0.8333, 0.1704], ["Si", 0.5, 0.3333, 0.1704], ["Si", 0.6667, 0.6667, 0.1704], ["Si", 0.8333, 0.0, 0.1704], ["Si", 0.6667, 0.1667, 0.1704], ["Si", 0.8333, 0.5, 0.1704], ["Si", 0.0, 0.8333, 0.1704], ["Si", 0.0, 0.3333, 0.1704], ["C", 1.0, 0.5, 0.1845], ["C", 0.1667, 0.8333, 0.1845], ["C", 0.0, 0.0, 0.1845], ["C", 0.1667, 0.3333, 0.1845], ["C", 0.3333, 0.6667, 0.1845], ["C", 0.3333, 0.1667, 0.1845], ["C", 0.5, 0.5, 0.1845], ["C", 0.6667, 0.8333, 0.1845], ["C", 0.5, 1.0, 0.1845], ["C", 0.6667, 0.3333, 0.1845], ["C", 0.8333, 0.6667, 0.1845], ["C", 0.8333, 0.1667, 0.1845], ["Si", 1.0, 0.5, 0.2272], ["Si", 0.1667, 0.8333, 0.2272], ["Si", 0.0, 0.0, 0.2272], ["Si", 0.1667, 0.3333, 0.2272], ["Si", 0.3333, 0.6667, 0.2272], ["Si", 0.3333, 0.1667, 0.2272], ["Si", 0.5, 0.5, 0.2272], ["Si", 0.6667, 0.8333, 0.2272], ["Si", 0.5, 1.0, 0.2272], ["Si", 0.6667, 0.3333, 0.2272], ["Si", 0.8333, 0.6667, 0.2272], ["Si", 0.8333, 0.1667, 0.2272], ["C", 0.1667, 0.6667, 0.2415], ["C", 0.3333, 0.0, 0.2415], ["C", 0.1667, 0.1667, 0.2415], ["C", 0.3333, 0.5, 0.2415], ["C", 0.5, 0.8333, 0.2415], ["C", 0.5, 0.3333, 0.2415], ["C", 0.6667, 0.6667, 0.2415], ["C", 0.8333, 0.0, 0.2415], ["C", 0.6667, 0.1667, 0.2415], ["C", 0.8333, 0.5, 0.2415], ["C", 0.0, 0.8333, 0.2415], ["C", 0.0, 0.3333, 0.2415], ["H", 0.1667, 0.6667, 0.2656], ["H", 0.3333, 0.0, 0.2656], ["H", 0.1667, 0.1667, 0.2656], ["H", 0.3333, 0.5, 0.2656], ["H", 0.5, 0.8333, 0.2656], ["H", 0.5, 0.3333, 0.2656], ["H", 0.6667, 0.6667, 0.2656], ["H", 0.8333, 0.0, 0.2656], ["H", 0.6667, 0.1667, 0.2656], ["H", 0.8333, 0.5, 0.2656], ["H", 0.0, 0.8333, 0.2656], ["H", 0.0, 0.3333, 0.2656], ["O", 0.5131, 0.7493, 0.7739], ["O", 0.476, 0.3832, 0.867], ["Zr", 0.832, 0.3359, 0.9327], ["O", 0.0667, 0.9323, 0.8131], ["La", 0.4869, 0.6712, 0.8741], ["O", 0.3299, 0.1814, 0.9652], ["O", 0.9788, 0.1165, 0.7138], ["O", 0.9057, 0.0148, 0.7764], ["O", 0.5131, 0.5089, 0.6556], ["O", 0.6733, 0.3345, 0.9631], ["O", 0.3568, 0.007, 0.8622], ["O", 0.9595, 0.7495, 0.7636], ["O", 0.413, 0.0538, 0.7669], ["O", 0.5203, 0.6558, 0.7109], ["O", 0.6807, 0.3475, 0.6562], ["Zr", 0.321, 0.9649, 0.6858], ["Zr", 0.463, 0.8935, 0.7544], ["O", 0.1468, 0.3003, 0.9645], ["O", 0.1637, 0.8424, 0.9611], ["Zr", 0.6896, 0.6965, 0.6817], ["O", 0.559, 0.9902, 0.806], ["Zr", 0.8334, 0.8241, 0.9362], ["Zr", 0.0408, 0.5929, 0.7606], ["O", 0.8796, 0.0829, 0.8297], ["N", 0.3376, 0.324, 0.7104], ["O", 0.9992, 0.5908, 0.7163], ["O", 0.3121, 0.1041, 0.9116], ["O", 0.3386, 0.6728, 0.6549], ["O", 0.3986, 0.8598, 0.7112], ["Zr", 0.5191, 0.3744, 0.8194], ["Zr", 0.3039, 0.5659, 0.7907], ["O", 0.4833, 0.1655, 0.7076], ["Zr", 0.502, 0.3364, 0.6833], ["La", 0.5239, 0.3765, 0.9285], ["La", 0.2797, 0.926, 0.8128], ["O", 0.1649, 0.1479, 0.7656], ["O", 0.8559, 0.3828, 0.7686], ["O", 0.0992, 0.1383, 0.8614], ["O", 0.8317, 0.6741, 0.9632], ["O", 0.0018, 0.367, 0.9066], ["O", 0.8067, 0.8158, 0.718], ["O", 0.8303, 0.1666, 0.6559], ["Zr", 0.8184, 0.6025, 0.8779], ["O", 0.7519, 0.4289, 0.9046], ["O", 0.2634, 0.5954, 0.8963], ["Zr", 0.8697, 0.5274, 0.6805], ["O", 0.0096, 0.0086, 0.6544], ["N", 0.3188, 0.1915, 0.822], ["O", 0.3115, 0.6385, 0.8346], ["Zr", 0.1643, 0.1311, 0.9366], ["O", 0.0134, 0.9419, 0.9098], ["La", 0.6132, 0.5953, 0.7525], ["Zr", 0.9045, 0.7251, 0.811], ["O", 0.3314, 0.161, 0.6561], ["O", 0.0045, 0.4778, 0.9615], ["O", 0.8094, 0.1603, 0.9621], ["Zr", 0.1029, 0.1468, 0.8117], ["N", 0.1789, 0.0084, 0.7144], ["O", 0.1801, 0.8418, 0.655], ["O", 0.131, 0.3549, 0.8081], ["O", 0.499, 0.009, 0.656], ["O", 0.5499, 0.3404, 0.7691], ["Zr", 0.6433, 0.2106, 0.7779], ["O", 0.6725, 0.8427, 0.6551], ["N", 0.6815, 0.0635, 0.7516], ["O", 0.3078, 0.6379, 0.9608], ["O", 0.4955, 0.5058, 0.9633], ["O", 0.8851, 0.7996, 0.855], ["O", 0.6774, 0.8446, 0.9626], ["Zr", 0.1857, 0.4621, 0.9326], ["O", 0.7418, 0.537, 0.8361], ["O", 0.4456, 0.4916, 0.7963], ["N", 0.1699, 0.4974, 0.7521], ["La", 0.281, 0.5421, 0.696], ["O", 0.7338, 0.7398, 0.7955], ["Zr", 0.7091, 0.9176, 0.7998], ["La", 0.6007, 0.0686, 0.8587], ["O", 0.6977, 0.6598, 0.9049], ["O", 0.7769, 0.9528, 0.9073], ["La", 0.0865, 0.501, 0.8554], ["Zr", 0.6302, 0.9822, 0.9339], ["Zr", 0.8874, 0.9733, 0.8684], ["O", 0.0052, 0.4982, 0.6547], ["O", 0.4879, 0.9866, 0.9627], ["La", 0.2459, 0.8428, 0.9136], ["O", 0.2636, 0.7536, 0.7765], ["O", 0.6789, 0.505, 0.7048], ["O", 0.2584, 0.3234, 0.9129], ["O", 0.485, 0.8737, 0.9007], ["La", 0.9775, 0.2514, 0.7558], ["Zr", 0.1369, 0.153, 0.6846], ["Zr", 0.3437, 0.1857, 0.743], ["O", 0.6872, 0.158, 0.9084], ["La", 0.6868, 0.0249, 0.6909], ["O", 0.9891, 0.996, 0.9652], ["Zr", 0.3028, 0.1791, 0.8688], ["Zr", 0.9895, 0.937, 0.7419], ["N", 0.8442, 0.6732, 0.6571], ["O", 0.658, 0.8694, 0.8481], ["O", 0.0277, 0.6276, 0.8109], ["O", 0.1753, 0.3305, 0.6568], ["O", 0.6245, 0.2521, 0.822], ["O", 0.0291, 0.6608, 0.8816]]}, "definitions": "The barrier for holes is the channel's valence edge less the insulator's, and that for electrons is the insulator's conduction edge less the channel's. By our own rule, the glass's valence edge passes over one filled level for every 20 anions, which in oxides usually puts it 0.2 to 0.7 eV under the highest, and with nitrogen can put it further. Its conduction edge passes over up to as many empty levels that are spread over fewer than ten atoms.", "run_times": ["r²SCAN and HSE06 on the channel's crystal (8 atoms): 8 s on 16 vCPUs (Intel Xeon).", "melt, quench and vibrations of the glass with PET-MAD, 6 runs (94 atoms): 1,586 to 2,469 s each on 4 vCPUs (AMD EPYC).", "r²SCAN relaxation of the glass in the DFT code, 6 runs (94 atoms): 248 to 371 s each on 16 vCPUs (Intel Xeon).", "levels of the glass in the DFT code, once with HSE06 and twice with dielectric-dependent PBE0, 6 runs (94 atoms): 337 to 538 s each on 16 vCPUs (Intel Xeon).", "melt and quench of the insulator on the channel with PET-MAD, 10 runs (271 atoms): 1,190 to 2,723 s each on 16 vCPUs (AMD EPYC).", "r²SCAN relaxation of the stack in the DFT code, 10 runs (367 atoms): 217 to 417 s each on 16 vCPUs (Intel Xeon)."]}